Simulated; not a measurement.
{"formula": "CoNi4Pd3", "space_group": "I4/mmm", "property": "orbital make-up of the electronic states", "method": {"name": "r²SCAN, with Löwdin's projections of the states", "program": "our DFT code", "known_error": "In our tests on 61 crystals, our DFT code and VASP agreed within 0.05 eV on a centre and 1 point on a share nine times in ten, but another choice of orbitals often changes a share by 10 to 60% of itself, and typically moves a centre by 0.1 eV, or by 0.3 for an early metal's d and 0.7 for a metal's p."}, "notes": ["Our DFT code projects the states on free atoms' orbitals, made orthogonal by Löwdin's method, and our own script averages over energy, so counts and shares are approximate.", "A shell's centre is the mean energy of the middle 80% of its filled states, over all its element's atoms, and its marks are the means around their 10% and 90% points. Its count includes its share of the bonds, so a formally empty shell has one too.", "Energies are from the Fermi level, and states are counted down to −12 eV. A shell may have gaps between its marks, so its centre is a mean and needn't be a level. Weight in a distant band can pull a mark far out, and the centre too.", "Densities of states are of both spins, and are converged to about 5%, except beside narrow peaks and in dips. Those at the Fermi level are averaged over about 0.1 eV, so beside a steep edge they take in its tail.", "The rest of the states lies in shells that aren't named, such as most elements' outer s, or in no orbital, as between the atoms. Most metals' empty p shells aren't projected on, so their neighbours' counts and shares take in part of that weight.", "The remaining notes are on the crystal's structure and ground state.", "r²SCAN puts the magnetic metals Cr, Fe and Co too low in energy beside many of their compounds, so one that has been made can seem unstable, most of all where that element is among its competing phases.", "r²SCAN can give a metal moments that are too large, or that the real one lacks, and can choose the wrong order."], "values": {"filled_shells": {"Co 3d": {"electrons_per_atom": 7.6, "centre_eV": -3.05, "lower_mark_eV": -5.1, "upper_mark_eV": -1.0}, "Ni 3d": {"electrons_per_atom": 8.8, "centre_eV": -2.08, "lower_mark_eV": -4.2, "upper_mark_eV": -0.7}, "Pd 4d": {"electrons_per_atom": 9.3, "centre_eV": -3.43, "lower_mark_eV": -5.4, "upper_mark_eV": -1.1}}, "states_at_the_fermi_level_per_eV_per_atom": 1.01, "mean_states_per_eV_per_atom_in_ranges_from_the_fermi_level": {"−1.5 to 0 eV": 1.63, "−0.3 to 0 eV": 0.92, "0 to 0.3 eV": 1.16, "0 to 1.5 eV": 0.7}, "shares_at_the_fermi_level_percent": {"Ni 3d": 64, "Pd 4d": 17, "Co 3d": 11, "the rest": 8}, "states_at_the_fermi_level_per_eV_per_atom_of_its_element": {"Co 3d": 0.86, "Ni 3d": 1.3, "Pd 4d": 0.45}}, "structure": {"cell": {"a": 3.745, "c": 14.138}, "sites": [["Co", "2a", 0, 0, 0], ["Ni", "8g", 0, 0.5, 0.1202], ["Pd", "2b", 0, 0, 0.5], ["Pd", "4e", 0, 0, 0.2508]], "relaxed_in": "r²SCAN", "starting_structure": "a calculated one from the Alexandria database"}, "ground_state": {"method": "r²SCAN", "program": "our DFT code", "energy_above_hull_meV_per_atom": 52, "magnetic_order": "ferromagnetic"}, "notes_on_the_results": {"notes": ["Within 1.5 eV of the Fermi level the density of states, per eV and atom and averaged over about 0.1 eV, is highest (2.76) at −1.30 eV. Within 1.5 eV of the Fermi level it is lowest (0.28) at the upper end of that range."]}, "run_times": {"this_property": ["Our DFT code, r²SCAN single point with density of states (8 atoms, 10×10×10 k-mesh, 18×18×18 k-mesh for the density of states, spin-polarised): 46 s on 16 vCPUs (AMD EPYC)."]}}